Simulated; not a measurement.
{"formula": "Ca4Pd3Pt", "space_group": "P4/mmm", "property": "plasma frequency and Fermi velocity", "method": {"name": "r²SCAN", "program": "The DFT code and BoltzTraP2 26.3.1", "known_error": "In our tests on 28 metals, its plasma frequencies missed the measured ones by 13% in the median and were mostly too high, most of all in the magnets Fe and FeSn, at 1.7 and 2.6 times the measured."}, "notes": ["BoltzTraP2 interpolated the bands from 1960 irreducible k-points. The sums over the Fermi surface are at 300 K, without spin–orbit coupling. The plasma frequency is Drude's, unscreened. All electrons are taken to have one mean free path λ, which isn't calculated. Correlations that make electrons heavier are left out."], "structure": {"cell": {"a": 4.938, "c": 6.987}, "sites": [["Ca", "4i", 0, 0.5, 0.2532], ["Pd", "1a", 0, 0, 0], ["Pd", "1b", 0, 0, 0.5], ["Pd", "1c", 0.5, 0.5, 0], ["Pt", "1d", 0.5, 0.5, 0.5]], "relaxed_in": "r²SCAN", "starting_structure": "a calculated one from the Alexandria database"}, "values": {"plasma_frequency_eV": 3.69, "rms_fermi_velocity_1e5_m_per_s": 6.04, "resistivity_times_mean_free_path_1e-16_ohm_m2": 23.8, "lowest_plasma_frequency_eV": 3.67, "highest_plasma_frequency_eV": 3.72, "resistivity_times_mean_free_path_along_best_axis_1e-16_ohm_m2": 22.7, "resistivity_times_mean_free_path_along_worst_axis_1e-16_ohm_m2": 24.3}, "ground_state": {"method": "r²SCAN", "program": "dft", "energy_above_hull_meV_per_atom": 14, "magnetic_order": "none"}, "notes_on_the_results": {"notes": ["The plasma frequency is 3.67 eV in the ab plane and 3.72 along c, with a root mean square of 3.69. On their own k-mesh, these sums have 0.30 states per eV and atom at the Fermi level.", "The resistivity times λ is 24.3 × 10⁻¹⁶ Ω m² in the ab plane and 22.7 along c, with a harmonic mean of 23.8."]}, "run_times": {"this_property": ["r²SCAN single point with band energies, 2 runs (8 atoms, 256 k-points): 24 s (bands at 126 k-points) and 25 s (bands at 60 k-points) on 4 vCPUs (AMD EPYC).", "r²SCAN single point with band energies, 8 runs (8 atoms, 256 k-points): from 10 s (bands at 320 k-points) to 19 s (bands at 980 k-points) on 16 vCPUs (AMD EPYC), summing to 1.8 min.", "BoltzTraP2, band interpolation and Boltzmann transport, 5 runs (8 atoms, 7 bands): from 8 s (126 irreducible k-points) to 34 s (1,960 irreducible k-points) on 4 vCPUs (Intel Xeon), summing to 77 s.", "Together these used 37 vCPU-minutes."]}}